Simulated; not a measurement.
{"formula": "Pt4AuSe8", "space_group": "F-43m", "property": "Bader charges", "method": {"name": "r²SCAN, with Bader's analysis of the density", "program": "our DFT code", "known_error": "In our tests on over 100 crystals, our DFT code's and VASP's mean charges of an element differed by 0.01 e in the median, and by about 0.3 e at most, in perchlorates, where our DFT code's match a calculation with all the electrons."}, "notes": ["A Bader charge is not an oxidation state: in a salt it's usually smaller, and in an alloy it also counts how the atoms share the space.", "Our own script averages the atoms' charges, and gives any maximum of the density on a bond between two like atoms of a non-metal or metalloid to those atoms.", "Electrons between the atoms, as in an electride, count as an atom's unless the density has a maximum there.", "The values leave out spin–orbit coupling."], "structure": {"cell": {"a": 10.621}, "sites": [["Pt", "16e", 0.3775, 0.3775, 0.3775], ["Au", "4a", 0, 0, 0], ["Se", "16e", 0.1392, 0.1392, 0.1392], ["Se", "16e", 0.6136, 0.6136, 0.6136]], "relaxed_in": "r²SCAN", "starting_structure": "a calculated one from the Alexandria database"}, "values": {"mean_charges_e": {"Pt": 0.17, "Au": 0.01, "Se": -0.09}, "mean_basin_volumes_Å3": {"Pt": 18.2, "Au": 28.0, "Se": 24.9}}, "ground_state": {"method": "r²SCAN", "program": "our DFT code", "energy_above_hull_meV_per_atom": 58, "magnetic_order": "none"}, "run_times": {"this_property": ["Our DFT code, r²SCAN single point with Bader charges (13 atoms, 7×7×7 k-mesh): 33 s on 4 vCPUs (Intel Xeon)."]}}